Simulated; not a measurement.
{"title": "HF breaking the Si–Ge dimer bond of (*GeH)(*Si)₂SiF, on Si₀.₅Ge₀.₅(100)-(2×1), with one H on each dimer atom, at site 6", "sort": "cleavage of a dimer bond", "process": "chemical etching, by neutral molecules or atoms in a vacuum, with no ions, light or solvent", "equation": "(*GeH)(*Si)₂SiF + HF(g) → (*Si)₂SiF₂ + *GeH₂", "notation": "A star marks an atom that is bound to the rest of the solid, a dot a dangling bond, and (g) one molecule or atom in the gas.", "surface": "Si₀.₅Ge₀.₅(100)-(2×1), with one H on each dimer atom. On the reacting Si atom, F took the place of H.", "molecules": ["HF, hydrogen fluoride"], "series": [{"series": "A molecule breaks one of a surface atom's bonds (the etchant: HF; the surface: Si₀.₅Ge₀.₅(100)-(2×1), with one H on each dimer atom; the site: 6; the bond: to *GeH (a dimer bond); the atom's end groups: F; the atom's bonds to the solid: 3)", "what_changes": "the proton's relay", "here": "none"}, {"series": "A molecule breaks one of a surface atom's bonds (the etchant: HF; the proton's relay: none; the surface: Si₀.₅Ge₀.₅(100)-(2×1), with one H on each dimer atom; the site: 6; the atom's end groups: F; the atom's bonds to the solid: 3; the kind of bond: one to the solid)", "what_changes": "the bond", "here": "to *GeH (a dimer bond)"}, {"series": "A molecule breaks one of a surface atom's bonds (the etchant: HF; the proton's relay: none; the surface: Si₀.₅Ge₀.₅(100)-(2×1), with one H on each dimer atom; the site: 6; the bond: to *GeH (a dimer bond); the atom's bonds to the solid: 3)", "what_changes": "the atom's end groups", "here": "F"}, {"series": "A molecule breaks one of a surface atom's bonds (the etchant: HF; the proton's relay: none; the atom's end groups: F; the atom's bonds to the solid: 3; the kind of bond: one to the solid)", "what_changes": "the surface and its site, and where an atom has unlike bonds the one that breaks", "here": "Si₀.₅Ge₀.₅(100)-(2×1), with one H on each dimer atom; site 6; (*GeH)(*Si)₂SiF; bond to *GeH (a dimer bond)"}, {"series": "A molecule breaks one of a surface atom's bonds (the etchant: HF; the proton's relay: none; the surface: Si₀.₅Ge₀.₅(100)-(2×1), with one H on each dimer atom; the site: 6; the atom's end groups at first: F; the kind of bond: one to the solid; the earlier steps' gas: HF)", "what_changes": "the number of earlier steps on that atom, and where an atom has unlike bonds the one that breaks", "here": "0, (*GeH)(*Si)₂SiF, bond to *GeH (a dimer bond)"}], "method": {"slab": "The slab was cut from the bulk crystal, with 7 atomic layers and an H-capped back. The lowest 2 layers and their H are held. For this record DFT relaxed all but the 32 held atoms of the slab's 80 (Ge₂₈Si₂₈H₂₃F), in a periodic cell of 11.07 by 11.07 Å at 90° (1.22 nm²) that is 25 Å high. The cell's sides and the held atoms' places were set beforehand, with our DFT code, another plane-wave PAW code.", "dft": "Plane-wave PAW DFT in VASP 6.6.1, with a cutoff of 500 eV, a 2×2 mesh of k-points shifted from Γ by 0.5 and 0.5 of a step, Gaussian smearing of 0.01 eV and a dipole correction. Each gas is one molecule in a box, at the same cutoff. The PAW datasets are VASP's F_GW_new, Ge_GW, Ge_d, H_GW and Si, whose projectors are applied in real space on slabs. Of an element's two, the one with the d shell as valence is for its atoms in the bonds that the search named, those that leave, those bound to N, O or F before the step, and a gas's. Structures were converged on r²SCAN+rVV10's own forces, to 0.03 eV/Å unless a doubt says otherwise, by our optimiser, in which a learned potential only chooses the next point. Each energy is then a single point from a fresh start, with its total moment held at a whole number. Where a closed shell on a slab had orbitals that polarise easily, or a narrow gap, a start with opposed moments was tried too, and a triplet if that won, if the gap was narrow or, in r²SCAN+rVV10, if one atom had filled and empty levels close together. A molecule with a small gap was tried at other total moments. Other methods began from r²SCAN+rVV10's moments, and on a slab kept an open shell's total. The lowest state is given, and that search can miss a lower one. The values in HSE06-D3(BJ), rev-vdW-DF2 and RPBE are such single points on r²SCAN+rVV10's structures, and not those methods' own minima or saddles. RPBE has no dispersion term, so can put a state that dispersion binds, as it does a large adsorbed molecule, far too high. Short launches in RPBE start each run, seed its spins, and print the charges of r²SCAN+rVV10's orbitals, which they then hold still. Their energies and forces, of which VASP can warn, aren't used. HSE06's exact exchange is on VASP's coarser grid (PRECFOCK = Fast), which by an estimate puts about 1% of such cases off by 0.02 to 0.05 eV, or over 10% of a small value.", "search": "Paths were searched with the potential PET-MAD (PET-MAD-S 1.6, learned from r²SCAN without spin), with D3(BJ) added. From 1 choice of reacting atoms it relaxed 99 poses with the bonds half made, tried to climb from 5 of them to saddles, and drove the bonds from 10 other starts, and found 15 paths, repeats included. 2 of the lowest paths were then tried in DFT. The record gives one that runs downhill from the gas if there is one, and otherwise the lowest, preferring those without side reactions. Each saddle has a negative curvature in DFT, and was followed down on both sides. A lower path, or another reaction altogether, may exist. Any barrier between the gas and the path's start wasn't searched for in DFT. Beside those counts, a second search from 22 new starts, with another learned potential, offered DFT one further path. The lowest product was also sought by a second search, from new starts.", "clusters": "A value “on a cluster” is the slab's in HSE06-D3(BJ), plus the named method's less HSE06-D3(BJ)'s on H14F2Ge3Si6, which is cut from each structure around the reacting atoms, with H on its 12 cut bonds. A gas is its own cluster. Those runs are PySCF's, all-electron and scalar-relativistic (X2C), with density fitting and no counterpoise correction. The functionals are in x2c-TZVPPall with added diffuse functions, and the VV10 and rVV10 terms are evaluated on densities that were converged without them. Whatever the cluster leaves out, such as most of a molecule's binding by dispersion, stays the hybrid's. As a test of the cut, the change from r²SCAN+rVV10 to HSE06-D3(BJ) in the barrier differs by 0.00 eV between cluster and slab, or 0% of that value. In six steps of deposition, ωB97M-V's values on a cluster lay a mean 0.07 eV (6%) from its values on the whole slab in our DFT code, mostly binding more, and 0.19 eV (25%) for one adsorption.", "zero_point_terms": "They are harmonic, from the vibrations of 10 atoms at and around the reacting bonds, with all the others held. DFT's are from central differences of 0.03 Å, which soften the turning of an X–H, so that a free H₂'s or HF's reads up to about 200i cm⁻¹. "}, "known_errors": ["Where 17 saddles from the same search were set against experiments, mostly for small molecules on silicon and metals, r²SCAN+rVV10's energy from the gas was off by 0.38 eV on average (70% of their mean size), and too low in 16. Against seven measured activation energies of eliminations from silanes, halodisilanes and germanes in the gas, r²SCAN+rVV10 with zero-point terms was off by 0.18 eV on average (8%), and missed our mark on the changes between like reactions (0.28 eV off, or about 100% of their mean size). On those molecules ωB97M-V (7%) and CCSD(T) (5%) met our marks. The highest step of one atom's removal didn't predict the measured activation energies of eight whole etches of Si and SiO₂, and missed our mark. Three of those, all by halogens or their atoms, had a stage for which no path to a stable product was found, and the other five were off by 0.8 eV on average (about 80%). These checks, and any counts of repeated searches, are from calculations in our DFT code, another code. The quickest 26 of 28 steps that were searched afresh in both codes had the same sort of outcome, though in one a search found only a part of the path. Their r²SCAN+rVV10 barriers and other energies differed by a mean 0.018 eV (under 2%), and by at most 0.05 eV but for two reaction energies (0.13 and 0.28 eV), whose searches probably found different products. The other 2 weren't compared.", "In a random 44 steps with a whole barrier, a harder search from another seed moved that by a mean 0.04 eV (3%), and lowered no highest saddle by over 0.05 eV, but in two it found only a barrier 0.3 or 0.5 eV (5 or 48%) higher. Of eight with a partial or stray path, it lowered one by 1.05 eV (75% of those barriers' mean). Of 11 with no barrier, it gave a saddle in one. ", "Energies are electronic ones, extrapolated to no smearing, with no zero-point, thermal or entropy terms and no spin–orbit coupling. They hold for this slab and coverage, and the slab's size wasn't varied for this case."], "doubts": ["The alloy is one random arrangement, with each layer half Ge and every dimer Si–Ge, whereas Ge gathers at a real face."], "reacting_bonds": {"mechanism_searched": "The reacting Si atom gains F, and the Ge atom from which it parts gains H.", "site_and_mechanism": "directly", "bonds_to_form": ["Si55–F81", "Ge54–H82"], "bonds_to_break": ["F81–H82", "Si55–Ge54"]}, "outcome": "One saddle was found on the path.", "values": [{"quantity": "barrier", "definition": "The energy of the saddle less that of the adsorbed complex. The path itself starts 0.23 eV above the latter, and no barrier between those two was calculated.", "eV": {"r²SCAN+rVV10": 1.37, "HSE06-D3(BJ)": 1.47, "rev-vdW-DF2": 1.28, "RPBE": 1.36, "ωB97M-V on a cluster": 1.47}, "agreement": "The slab's 3 methods with dispersion span 0.19 eV, or 14% of r²SCAN+rVV10's value.", "zero_point_term_to_add_eV": {"r²SCAN+rVV10": -0.08}}, {"quantity": "saddle's energy from the gas", "definition": "The energy of the saddle less that of the reactants apart. It's negative where the saddle lies below the gas's level.", "eV": {"r²SCAN+rVV10": 0.97, "HSE06-D3(BJ)": 1.13, "rev-vdW-DF2": 0.93, "RPBE": 1.31, "ωB97M-V on a cluster": 1.13}, "agreement": "The slab's 3 methods with dispersion agree on the sign, and span 0.20 eV, or 21% of r²SCAN+rVV10's value. RPBE, without dispersion, has the same sign as r²SCAN+rVV10.", "zero_point_term_to_add_eV": {"r²SCAN+rVV10": -0.01}}, {"quantity": "reverse barrier", "definition": "The energy of the saddle less that of the path's end.", "eV": {"r²SCAN+rVV10": 2.48, "HSE06-D3(BJ)": 2.47, "rev-vdW-DF2": 2.28, "RPBE": 2.25, "ωB97M-V on a cluster": 2.65}, "agreement": "The slab's 3 methods with dispersion span 0.20 eV, or 8% of r²SCAN+rVV10's value.", "zero_point_term_to_add_eV": {"r²SCAN+rVV10": -0.04}}, {"quantity": "adsorption energy", "definition": "The energy of the adsorbed complex less that of the reactants apart. It's negative where the gas binds, before it reacts. Only places near the reacting sites were searched.", "eV": {"r²SCAN+rVV10": -0.4, "HSE06-D3(BJ)": -0.34, "rev-vdW-DF2": -0.35, "RPBE": -0.05, "ωB97M-V on a cluster": -0.34}, "agreement": "The slab's 3 methods with dispersion agree on the sign, and span 0.06 eV, or 15% of r²SCAN+rVV10's value. RPBE, without dispersion, has the same sign as r²SCAN+rVV10.", "zero_point_term_to_add_eV": {"r²SCAN+rVV10": 0.07}}, {"quantity": "reaction energy", "definition": "The energy of the path's end less that of the reactants apart. It's negative where the step releases energy. The product is the minimum in which this path ends, and may not be the lowest.", "eV": {"r²SCAN+rVV10": -1.51, "HSE06-D3(BJ)": -1.33, "rev-vdW-DF2": -1.35, "RPBE": -0.94, "ωB97M-V on a cluster": -1.52}, "agreement": "The slab's 3 methods with dispersion agree on the sign, and span 0.18 eV, or 12% of r²SCAN+rVV10's value. RPBE, without dispersion, has the same sign as r²SCAN+rVV10.", "zero_point_term_to_add_eV": {"r²SCAN+rVV10": 0.03}}], "rate_constants": {"about": "log₁₀ of rates in s⁻¹ over one saddle at one site, by harmonic transition-state theory. Each takes its method's energies, and r²SCAN+rVV10's quantum vibrations of the atoms that the zero-point terms cover, with those under 50 cm⁻¹ raised to that. The spread is that of the methods with dispersion. It isn't the whole error, since tunnelling, other paths, anharmonic motion and the other atoms' entropy are left out. None is given where a barrier is too low for the theory, or from a molecule that the method binds by under 3kT. They haven't been checked against measurements, and aren't rates of growth or etching.", "tables": [{"of": "From the gas over the saddle. It's for a free site and an ideal gas at 1 Torr, and holds while adsorbed molecules mostly desorb again. None is given where they would mostly fill the site.", "rates": [{"celsius": 25, "log10_per_second": {"r²SCAN+rVV10": -12.8, "HSE06-D3(BJ)": -15.5, "rev-vdW-DF2": -12.1, "RPBE": -18.4, "ωB97M-V on a cluster": -15.5}, "spread_in_decades": 3.4}, {"celsius": 250, "log10_per_second": {"r²SCAN+rVV10": -5.9, "HSE06-D3(BJ)": -7.5, "rev-vdW-DF2": -5.5, "RPBE": -9.1, "ωB97M-V on a cluster": -7.4}, "spread_in_decades": 2.0}, {"celsius": 600, "log10_per_second": {"r²SCAN+rVV10": -2.1, "HSE06-D3(BJ)": -3.1, "rev-vdW-DF2": -1.9, "RPBE": -4.1, "ωB97M-V on a cluster": -3.0}, "spread_in_decades": 1.2}]}, {"of": "From the adsorbed complex over the saddle. The molecule can desorb instead, so this doesn't rank gases by how readily they react.", "rates": [{"celsius": 25, "log10_per_second": {"r²SCAN+rVV10": -9.2, "HSE06-D3(BJ)": -11.0, "rev-vdW-DF2": -7.8, "RPBE": null, "ωB97M-V on a cluster": -11.0}, "spread_in_decades": 3.2}, {"celsius": 250, "log10_per_second": {"r²SCAN+rVV10": 0.2, "HSE06-D3(BJ)": -0.8, "rev-vdW-DF2": 1.0, "RPBE": null, "ωB97M-V on a cluster": -0.8}, "spread_in_decades": 1.8}, {"celsius": 600, "log10_per_second": {"r²SCAN+rVV10": 5.2, "HSE06-D3(BJ)": 4.6, "rev-vdW-DF2": 5.7, "RPBE": null, "ωB97M-V on a cluster": 4.6}, "spread_in_decades": 1.1}]}, {"of": "Backwards from the path's end over the saddle.", "rates": [{"celsius": 25, "log10_per_second": {"r²SCAN+rVV10": -28.6, "HSE06-D3(BJ)": -28.3, "rev-vdW-DF2": -25.1, "RPBE": -24.6, "ωB97M-V on a cluster": -31.4}, "spread_in_decades": 6.3}, {"celsius": 250, "log10_per_second": {"r²SCAN+rVV10": -10.6, "HSE06-D3(BJ)": -10.5, "rev-vdW-DF2": -8.7, "RPBE": -8.4, "ωB97M-V on a cluster": -12.3}, "spread_in_decades": 3.6}, {"celsius": 600, "log10_per_second": {"r²SCAN+rVV10": -1.1, "HSE06-D3(BJ)": -1.0, "rev-vdW-DF2": 0.1, "RPBE": 0.3, "ωB97M-V on a cluster": -2.0}, "spread_in_decades": 2.1}]}]}, "notes": ["A separate search over sites and conformers found no product of this equation alone that lies more than 0.05 eV below this path's."], "states": {"about": "All of these are r²SCAN+rVV10's, unless a key names another method. An atom's number is its place in the cell, and a bonded neighbour is any atom within about 1.3 times the sum of the covalent radii, which at a saddle can be a mere contact. Energies count from the surface before the step, with any arriving gas far away. An imaginary wavenumber is from DFT's curvature along a direction that the optimiser's model gave, so its size is roughly a lower limit. Stiff vibrations are the harmonic ones above 1300 cm⁻¹, of the atoms around the reacting bonds alone. A slab's gap and edges are those of the whole thin slab at its k-points, surface states and underside included, so they aren't the material's own. Those points omit Γ, so they can overstate even the slab's gap, and serve only to compare states. Where a molecule has no bound empty level, its LUMO is a state of its box. The dipole is the whole cell's, and is positive where its positive end is on top. Bader's charges are left out where their basins were doubtful, and on a slab with covalent bonds between like atoms, where their signs can mislead. Hirshfeld's are on another scale, and are usually several times smaller. ", "in_order": [{"state": "the surface before the step", "is": "a minimum", "lengths_Å": {"Si55–Ge54": 2.46}, "stiff_vibrations_per_cm": [2061], "bonded_neighbours_Å": {"Ge54": "H78 1.54, Si43 2.40, Si55 2.46, Ge46 2.44", "Si55": "F80 1.62, Si47 2.35, Si48 2.36, Ge54 2.46"}, "hirshfeld_charges_e": {"Ge54": 0.05, "Si55": 0.18}, "gap_eV": {"r²SCAN+rVV10": 1.61, "HSE06-D3(BJ)": 2.0}, "band_edges_from_the_vacuum_eV": {"r²SCAN+rVV10": {"highest_filled": -5.23, "lowest_empty": -3.62}, "HSE06-D3(BJ)": {"highest_filled": -5.45, "lowest_empty": -3.45}}, "dipole_e_Å": -0.11}, {"state": "the arriving gas", "is": "a molecule of HF", "lengths_Å": {"F81–H82": 0.92}, "stiff_vibrations_per_cm": [4055], "bonded_neighbours_Å": {"F81": "H82 0.92", "H82": "F81 0.92"}, "hirshfeld_charges_e": {"F81": -0.22, "H82": 0.22}, "homo_lumo_gap_eV": {"r²SCAN+rVV10": 9.72, "HSE06-D3(BJ)": 10.73}}, {"state": "the adsorbed complex", "is": "a minimum off the path, the lowest that was found with the gas whole, which may lie at another site", "energy_eV": -0.4, "lengths_Å": {"F81–H82": 0.94, "H82–F80": 1.71, "H82–Si55": 2.81}, "stiff_vibrations_per_cm": [2061, 3723], "bonded_neighbours_Å": {"Si55": "F80 1.65, Si47 2.35, Si48 2.35, Ge54 2.45", "F80": "Si55 1.65", "F81": "H82 0.94", "H82": "F81 0.94"}, "hirshfeld_charges_e": {"Si55": 0.17, "F80": -0.16, "F81": -0.19, "H82": 0.15}, "gap_eV": {"r²SCAN+rVV10": 1.59, "HSE06-D3(BJ)": 1.98}, "dipole_e_Å": -0.08}, {"state": "the path's start", "is": "a minimum", "energy_eV": -0.17, "lengths_Å": {"Si55–F81": 3.61, "Ge54–H82": 2.75, "F81–H82": 0.93, "Si55–Ge54": 2.46}}, {"state": "the saddle", "is": "a saddle", "energy_eV": 0.97, "lengths_Å": {"Si55–F81": 2.06, "Ge54–H82": 2.09, "F81–H82": 1.0, "Si55–Ge54": 2.99}, "angles_deg": {"H82–F81–Si55": 86, "Ge54–Si55–F81": 71, "F81–H82–Ge54": 155, "Si55–Ge54–H82": 48}, "imaginary_wavenumber_per_cm": 260, "stiff_vibrations_per_cm": [1952, 2604], "bonded_neighbours_Å": {"Ge54": "H78 1.56, Si43 2.39, Si55 2.99, Ge46 2.43", "Si55": "F80 1.63, F81 2.06, Si47 2.34, Si48 2.34, Ge54 2.99", "F81": "H82 1.00, Si55 2.06", "H82": "F81 1.00"}, "hirshfeld_charges_e": {"Ge54": -0.01, "Si55": 0.24, "F81": -0.09, "H82": 0.11}, "gap_eV": {"r²SCAN+rVV10": 1.56, "HSE06-D3(BJ)": 1.97}, "dipole_e_Å": -0.03}, {"state": "the path's end", "is": "a minimum", "energy_eV": -1.51, "lengths_Å": {"Si55–F81": 1.6, "Ge54–H82": 1.52, "F81–H82": 2.45, "Si55–Ge54": 4.26}, "stiff_vibrations_per_cm": [2065, 2145], "bonded_neighbours_Å": {"Ge54": "H82 1.52, H78 1.54, Si43 2.39, Ge46 2.43", "Si55": "F81 1.60, F80 1.61, Si47 2.34, Si48 2.35", "F81": "Si55 1.60", "H82": "Ge54 1.52"}, "hirshfeld_charges_e": {"Ge54": 0.1, "Si55": 0.32, "F81": -0.18, "H82": -0.05}, "gap_eV": {"r²SCAN+rVV10": 1.72, "HSE06-D3(BJ)": 2.11}, "dipole_e_Å": -0.12}]}, "structures": {"about": "Positions in Å of the reacting groups and the atoms that hold them, with the vacuum along +z. The minima and saddles are r²SCAN+rVV10's. The slab is periodic in its plane, so two bonded atoms may be printed a cell apart.", "the path's start": "Si43 4.10 9.78 13.86; Ge46 1.28 6.96 13.93; Si47 -1.30 9.60 13.92; Si48 1.46 12.37 13.84; Ge54 2.26 8.87 15.10; Si55 0.50 10.59 15.05; H78 2.63 8.52 16.57; F80 0.11 11.00 16.56; F81 2.90 10.95 17.72; H82 2.66 10.07 17.54", "the saddle": "Si43 4.08 9.76 13.86; Ge46 1.30 6.99 13.95; Si47 -1.33 9.57 13.90; Si48 1.50 12.39 13.80; Ge54 2.29 8.86 15.15; Si55 0.15 10.95 15.07; H78 2.90 8.31 16.48; F80 -0.85 11.99 15.80; F81 0.64 10.56 17.03; H82 1.30 9.90 16.67", "the path's end": "Si43 4.12 9.73 13.87; Ge46 1.32 6.94 13.96; Si47 -1.35 9.62 13.92; Si48 1.45 12.41 13.82; Ge54 2.97 8.17 15.26; Si55 -0.06 11.16 15.12; H78 4.03 7.13 15.65; F80 -1.07 12.21 15.81; F81 0.69 10.49 16.35; H82 2.42 8.76 16.55"}, "run_times": ["search for the step's paths with the learned potential PET-MAD and D3(BJ) (82 atoms): 1,392 s on 16 vCPUs (AMD EPYC).", "starts for a second search with the learned potential PET-MAD and D3(BJ) (82 atoms): 308 s on 8 vCPUs (AMD EPYC).", "searches for saddles and their ends with a learned potential, and not DFT (82 atoms): 30 s on one shared H100.", "single points on a second search's paths with the learned potential PET-MAD and D3(BJ) (82 atoms): 38 s on 4 vCPUs (AMD EPYC).", "search for the lowest product with the learned potential PET-MAD and D3(BJ) (82 atoms): 202 s on 16 vCPUs (AMD EPYC).", "first guesses at the step's saddles with the learned potential PET-MAD and D3(BJ) (82 atoms): 227 s on 16 vCPUs (AMD EPYC).", "relaxations with a learned potential, and not DFT (82 atoms): 41 s on one shared H100.", "checks of the proposed structures with the learned potential PET-MAD and D3(BJ) (82 atoms): 19 s on 8 vCPUs (AMD EPYC).", "single points of a molecule or a capped cluster in HSE06-D3(BJ), ωB97M-V, r²SCAN+rVV10, in a triple-zeta basis, in PySCF, 4 runs (23 to 25 atoms): 266 to 613 s each on 16 vCPUs (AMD EPYC).", "single points of a molecule or a capped cluster in HSE06-D3(BJ), ωB97M-V, r²SCAN+rVV10, in a triple-zeta basis, in PySCF (2 atoms): 10 s on 8 vCPUs (AMD EPYC)."]}